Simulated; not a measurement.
{"material": "amorphous SiO₂/largely crystalline HfO₂ with an oxide layer of 75% Mg and 25% Ca", "family": "dipole layers between amorphous silica and largely crystalline hafnia", "design": {"dopant": "Mg", "codopant": "Ca", "share": 25}, "added_cations_1e14_per_cm2": {"Ca": 1.81, "Mg": 5.44}, "method": "Learned potentials made this structure. NEP89 quenched the two films, and PET-MAD relaxed them, and then, with every mass set to 25 u, melted the middle of the stack at 5000 K, held it at 3200 K for 4.5 ps, cooled it to 1400 K in 9 ps and then to 100 K, and relaxed it. r²SCAN at 500 eV (PAW, Γ point, dipole correction) then relaxed it for up to 12 steps, towards 0.12 eV/Å. Atoms tagged 0 stayed where the potentials put them, and those tagged 2 moved as one body. The undoped stacks' and crystalline oxides' values were calculated beforehand in the DFT code, with the same PAW files. A threshold shift is the vacuum step of a blank, which is the same stack with a layer of HfO₂, less this stack's.", "check_against_measurements": "This method missed its check: for six elements, differences between mean shifts were 0.32 V off, where 0.25 was allowed and predicting no change gives 0.44. That supports a large change's direction, and not its size. The other quantities are unchecked. No measured shift was compared for Ca.", "limits": "There is no silicon channel, gate metal or fixed charge, and the layer was put at the interface by hand. The potentials have no explicit long-range electrostatics. PET-MAD's energies favour large dipoles more than r²SCAN's do, so it probably exaggerates differences between layers. The slab's free faces can set its gap. The melt's height is fixed by an assumed volume for each oxide, which the added thickness mostly repeats.", "note": "This is one small glass. Its step scatters from glass to glass by 0.6 to 1.2 V, depending on the layer, so only the mean of many is a prediction. A state's shares are as the DFT code divides it among the atoms, and another division would give other shares.", "zero_of_the_shifts": "The blank only adds HfO₂ to HfO₂, which should shift nothing, yet its vacuum step lies 0.26 ± 0.05 V from that of the stack with no layer, for an unknown cause. So the zero of these shifts is unsure by about that much, and those from the blank were mostly more negative than the measured ones.", "threshold_shift_of_all_cells_V": {"mean": -0.391, "standard_error": 0.074, "cells": 128, "mean_from_the_stack_with_no_layer": -0.126}, "r2SCAN": {"vacuum_step_hafnia_less_silica_eV": -1.894, "slab_gap_eV": 3.829, "highest_filled_state_shares": {"O": 0.95, "Si": 0.03, "Hf": 0.0, "Mg": 0.01, "Ca": 0.01}, "lowest_empty_state_shares": {"O": 0.4, "Si": 0.0, "Hf": 0.6, "Mg": 0.0, "Ca": 0.0}, "threshold_shift_V": 0.928, "largest_force_left_eV_per_angstrom": 0.062, "dopants": {"Ca": {"effective_coordination_number": 4.1, "oxygen_bond_angstrom": 2.309, "share_of_its_oxygens_on_Si": 0.9, "share_of_its_oxygens_on_Hf": 0.3}, "Mg": {"effective_coordination_number": 4.23, "oxygen_bond_angstrom": 2.015, "share_of_its_oxygens_on_Si": 0.75, "share_of_its_oxygens_on_Hf": 0.4}}, "Si_O_Si_bridges": 37, "oxygens_on_one_Si": 22, "O_O_bonds": 0}, "HSE06_on_that_structure": {"vacuum_step_hafnia_less_silica_eV": -2.025, "slab_gap_eV": 4.896}, "structure_from_the_learned_potentials": {"cell_angstrom": [10.5, 10.5, 28.0], "elements": "O Si Si Si O O O Si O O O O O O O Si O O Si Si O O Si O O Si O O Si O Si O Si O Si O O O Si O O O O O Si Si O O O Si O O O O Si O O Si O O O O O Si O Si O Si Si Si O O O O Hf O O O Hf Hf O Hf O Hf Hf O O Hf O O O O Hf O O O O Hf Hf O O O Hf O O Hf O O O O Hf O Hf Hf O O Hf Hf Hf O O O O O O O O O Hf O O Hf Hf Hf Hf O O O O Hf O O O O Mg O O Mg Ca O O O Ca Mg Mg Mg O O O Mg", "tags": "0001010110010101001110110111000101111000000100001001010101111010110001011212121111122222121211121222222211212221121212112122121111212212112221111111111111111111", "positions_angstrom": [[7.743, 0.365, 5.462], [9.655, 6.299, 8.081], [7.18, 1.645, 6.338], [10.359, 6.76, 10.849], [1.966, 5.513, 5.664], [0.866, 2.703, 10.74], [10.245, 7.582, 7.296], [1.893, 9.12, 10.151], [8.822, 9.237, 13.978], [6.762, 8.245, 5.268], [7.498, 1.3, 7.916], [1.599, 0.112, 10.832], [8.402, 5.485, 7.431], [4.182, 6.678, 12.238], [0.429, 5.288, 8.003], [8.473, 0.226, 14.52], [3.124, 0.401, 6.689], [3.268, 7.054, 7.427], [3.337, 5.473, 15.54], [1.768, 4.076, 10.902], [2.53, 6.821, 15.079], [9.973, 4.476, 5.711], [4.482, 7.49, 10.87], [1.684, 8.969, 13.159], [5.882, 6.712, 7.255], [3.342, 2.33, 15.049], [9.618, 7.199, 12.192], [6.992, 10.379, 10.068], [1.796, 0.036, 7.559], [5.55, 1.588, 6.138], [4.544, 6.226, 8.013], [5.713, 8.5, 11.085], [3.195, 3.532, 8.105], [9.293, 6.56, 9.62], [9.912, 5.718, 15.868], [3.575, 1.723, 16.584], [9.807, 6.894, 14.83], [1.057, 1.199, 8.453], [6.973, 10.341, 8.464], [4.412, 6.795, 5.129], [4.245, 4.676, 7.631], [9.366, 8.758, 5.277], [4.045, 2.17, 8.214], [6.42, 2.218, 17.307], [7.913, 9.271, 5.857], [8.308, 4.665, 6.033], [7.144, 5.593, 5.23], [2.264, 9.379, 8.604], [0.809, 5.427, 10.959], [2.872, 6.86, 5.849], [5.365, 10.351, 8.106], [2.704, 4.007, 12.181], [7.734, 9.245, 7.506], [4.677, 6.508, 9.607], [6.051, 6.814, 5.644], [9.615, 0.786, 10.236], [7.751, 3.126, 6.007], [5.793, 10.142, 11.252], [9.137, 0.818, 15.933], [9.016, 1.268, 13.394], [2.708, 4.057, 9.554], [1.903, 3.441, 7.093], [6.823, 5.774, 13.217], [0.908, 4.65, 6.57], [0.725, 8.056, 10.332], [6.435, 5.673, 14.762], [0.64, 10.018, 6.588], [0.274, 8.526, 6.097], [4.538, 0.976, 7.256], [0.591, 1.262, 10.038], [1.712, 7.989, 5.459], [0.982, 2.151, 17.221], [3.297, 9.191, 17.161], [2.23, 5.737, 21.05], [10.158, 2.22, 18.754], [10.203, 2.242, 20.843], [10.083, 4.225, 15.446], [2.231, 9.238, 21.053], [4.882, 2.158, 18.709], [4.601, 5.61, 18.827], [3.645, 3.777, 18.664], [7.255, 7.519, 17.454], [4.181, 9.636, 13.86], [3.696, 9.236, 22.45], [6.361, 0.493, 21.348], [7.476, 2.244, 21.051], [4.948, 5.742, 20.866], [6.361, 7.491, 21.349], [4.658, 2.394, 14.138], [4.991, 0.49, 22.823], [0.85, 7.453, 19.167], [7.807, 3.993, 22.867], [9.886, 9.237, 18.69], [6.003, 5.729, 17.433], [6.918, 7.096, 15.399], [7.473, 9.243, 21.054], [4.745, 5.536, 14.774], [3.696, 2.236, 22.45], [8.953, 2.241, 22.431], [10.245, 7.492, 22.798], [7.805, 0.494, 22.866], [10.202, 5.74, 20.843], [3.695, 5.736, 22.448], [4.948, 9.242, 20.867], [0.819, 9.241, 17.242], [2.147, 0.408, 17.513], [2.548, 7.486, 22.867], [6.105, 0.42, 19.166], [2.548, 3.986, 22.866], [4.992, 7.488, 22.824], [1.116, 0.486, 21.331], [8.528, 9.071, 17.194], [2.092, 7.578, 17.523], [1.116, 3.986, 21.329], [2.178, 1.486, 14.302], [2.548, 0.486, 22.871], [7.216, 4.089, 17.38], [8.953, 5.74, 22.431], [9.946, 5.733, 18.774], [0.832, 4.077, 19.177], [10.247, 3.988, 22.799], [8.802, 7.411, 18.989], [10.244, 0.491, 22.799], [4.992, 3.99, 22.825], [6.069, 7.548, 19.21], [4.949, 2.243, 20.868], [3.563, 0.554, 18.922], [6.934, 0.275, 15.146], [4.726, 9.218, 18.744], [0.613, 6.012, 17.049], [2.231, 2.235, 21.053], [3.283, 7.999, 13.557], [1.116, 7.487, 21.329], [8.952, 9.241, 22.431], [7.388, 0.316, 17.17], [7.475, 5.742, 21.052], [8.884, 3.804, 18.524], [6.965, 4.304, 15.43], [7.806, 7.491, 22.865], [6.361, 3.992, 21.349], [10.201, 9.241, 20.843], [6.101, 3.962, 19.227], [0.88, 0.45, 19.2], [8.875, 0.651, 18.647], [8.134, 7.3, 13.597], [6.74, 0.097, 12.472], [8.646, 5.818, 17.022], [8.425, 0.614, 11.652], [0.041, 2.269, 14.753], [3.242, 5.741, 17.145], [3.53, 7.426, 18.959], [2.765, 3.931, 15.442], [4.773, 4.33, 12.633], [2.018, 3.882, 17.527], [5.507, 0.587, 13.899], [2.774, 0.294, 12.644], [3.192, 8.478, 10.856], [4.425, 0.432, 11.411], [6.031, 9.205, 17.226], [10.477, 8.287, 13.622]]}, "structure_after_r2SCAN": {"cell_angstrom": [10.5, 10.5, 28.0], "elements": "O Si Si Si O O O Si O O O O O O O Si O O Si Si O O Si O O Si O O Si O Si O Si O Si O O O Si O O O O O Si Si O O O Si O O O O Si O O Si O O O O O Si O Si O Si Si Si O O O O Hf O O O Hf Hf O Hf O Hf Hf O O Hf O O O O Hf O O O O Hf Hf O O O Hf O O Hf O O O O Hf O Hf Hf O O Hf Hf Hf O O O O O O O O O Hf O O Hf Hf Hf Hf O O O O Hf O O O O Mg O O Mg Ca O O O Ca Mg Mg Mg O O O Mg", "tags": "0001010110010101001110110111000101111000000100001001010101111010110001011212121111122222121211121222222211212221121212112122121111212212112221111111111111111111", "positions_angstrom": [[7.743, 0.365, 5.462], [9.655, 6.299, 8.081], [7.18, 1.645, 6.338], [10.458, 6.613, 10.828], [1.966, 5.513, 5.664], [1.003, 2.571, 10.813], [10.245, 7.582, 7.296], [1.973, 9.009, 10.135], [9.101, 8.66, 14.17], [6.762, 8.245, 5.268], [7.498, 1.3, 7.916], [1.706, -0.024, 10.868], [8.402, 5.485, 7.431], [4.332, 6.542, 12.256], [0.429, 5.288, 8.003], [8.781, -0.336, 14.624], [3.124, 0.401, 6.689], [3.268, 7.054, 7.427], [3.641, 4.862, 15.579], [1.867, 3.964, 10.943], [2.859, 6.271, 15.258], [9.973, 4.476, 5.711], [4.559, 7.381, 10.88], [1.984, 8.482, 13.32], [5.882, 6.712, 7.255], [3.661, 1.79, 15.04], [9.751, 6.949, 12.21], [7.075, 10.296, 10.058], [1.796, 0.036, 7.559], [5.55, 1.588, 6.138], [4.544, 6.226, 8.013], [5.859, 8.304, 11.025], [3.195, 3.532, 8.105], [9.339, 6.518, 9.637], [10.262, 5.073, 15.844], [3.919, 1.125, 16.548], [10.145, 6.24, 14.796], [1.057, 1.199, 8.453], [6.973, 10.341, 8.464], [4.412, 6.795, 5.129], [4.245, 4.676, 7.631], [9.366, 8.758, 5.277], [4.045, 2.17, 8.214], [6.81, 1.545, 17.315], [7.913, 9.271, 5.857], [8.308, 4.665, 6.033], [7.144, 5.593, 5.23], [2.264, 9.379, 8.604], [0.88, 5.277, 10.934], [2.872, 6.86, 5.849], [5.365, 10.351, 8.106], [2.828, 3.929, 12.21], [7.734, 9.245, 7.506], [4.688, 6.403, 9.611], [6.051, 6.814, 5.644], [9.732, 0.672, 10.281], [7.751, 3.126, 6.007], [5.99, 9.918, 11.28], [9.457, 0.247, 16.036], [9.332, 0.684, 13.49], [2.762, 3.997, 9.579], [1.903, 3.441, 7.093], [7.026, 5.216, 13.167], [0.908, 4.65, 6.57], [0.83, 7.925, 10.36], [6.722, 5.033, 14.724], [0.64, 10.018, 6.588], [0.274, 8.526, 6.097], [4.538, 0.976, 7.256], [0.703, 1.161, 10.078], [1.712, 7.989, 5.459], [1.36, 1.456, 17.21], [3.693, 8.508, 17.13], [2.65, 5.019, 21.037], [10.537, 1.509, 18.736], [10.624, 1.523, 20.83], [10.36, 3.572, 15.437], [2.651, 8.519, 21.04], [5.299, 1.49, 18.715], [5.014, 4.929, 18.826], [4.058, 3.079, 18.708], [7.648, 6.828, 17.453], [4.501, 9.244, 13.925], [4.117, 8.518, 22.437], [6.781, -0.225, 21.335], [7.896, 1.526, 21.038], [5.369, 5.024, 20.853], [6.781, 6.773, 21.336], [4.961, 1.966, 14.136], [5.412, -0.228, 22.81], [1.255, 6.737, 19.159], [8.227, 3.275, 22.854], [10.29, 8.53, 18.682], [6.389, 5.034, 17.419], [7.251, 6.426, 15.397], [7.894, 8.524, 21.04], [5.021, 4.956, 14.764], [4.117, 1.517, 22.437], [9.374, 1.523, 22.418], [10.666, 6.773, 22.785], [8.226, -0.224, 22.853], [10.622, 5.022, 20.83], [4.116, 5.018, 22.435], [5.368, 8.523, 20.854], [1.213, 8.558, 17.228], [2.552, -0.268, 17.492], [2.969, 6.767, 22.853], [6.524, -0.282, 19.158], [2.969, 3.268, 22.853], [5.412, 6.769, 22.81], [1.537, -0.232, 21.318], [8.911, 8.392, 17.215], [2.485, 6.893, 17.509], [1.537, 3.268, 21.315], [2.505, 0.962, 14.275], [2.968, -0.232, 22.858], [7.61, 3.408, 17.313], [9.374, 5.022, 22.418], [10.342, 5.025, 18.758], [1.233, 3.364, 19.169], [10.667, 3.27, 22.786], [9.205, 6.699, 18.985], [10.664, -0.227, 22.786], [5.412, 3.272, 22.811], [6.472, 6.828, 19.204], [5.37, 1.525, 20.854], [3.991, -0.129, 18.874], [7.242, -0.274, 15.229], [5.114, 8.518, 18.73], [0.966, 5.349, 17.023], [2.652, 1.517, 21.039], [3.591, 7.599, 13.807], [1.536, 6.769, 21.315], [9.373, 8.522, 22.418], [7.752, -0.369, 17.245], [7.896, 5.023, 21.038], [9.286, 3.102, 18.471], [7.279, 3.67, 15.375], [8.227, 6.773, 22.852], [6.781, 3.274, 21.336], [10.622, 8.523, 20.83], [6.53, 3.278, 19.212], [1.31, -0.246, 19.185], [9.279, -0.074, 18.706], [8.374, 6.783, 13.642], [6.994, -0.295, 12.506], [9.011, 5.148, 17.009], [8.661, 0.267, 11.723], [0.395, 1.646, 14.796], [3.619, 5.028, 17.198], [3.939, 6.752, 18.947], [3.027, 3.344, 15.457], [4.945, 4.007, 12.496], [2.444, 3.156, 17.563], [5.838, 0.178, 13.99], [3.057, -0.151, 12.644], [3.31, 8.401, 10.791], [4.656, 0.243, 11.508], [6.412, 8.499, 17.224], [10.751, 7.76, 13.708]]}, "run_times": ["melt and quench of 2 cells with the learned potential PET-MAD, 64 runs (160 atoms): 2,763 to 6,867 s each on 4 vCPUs (AMD EPYC).", "r²SCAN relaxation, 128 runs (160 atoms): 96 to 1,149 s each on 16 vCPUs (AMD EPYC, Intel Xeon).", "HSE06 single point, 4 runs (160 atoms): 396 to 776 s each on 16 vCPUs (AMD EPYC, Intel Xeon)."]}